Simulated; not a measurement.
{"formula": "BaAg2SiSeS3", "space_group": "P1", "property": "phonon spectrum", "method": {"name": "harmonic phonons by finite displacements in r²SCAN", "program": "The DFT code for the forces and phonopy 4.13 for the dynamical matrices, with our own scripts for the force constants, their interpolation and the sums", "known_error": "In our tests of r²SCAN on insulators without moments, the highest optical frequency at Γ, without any longitudinal shift, was typically 1.3% from the measured one (91 crystals) and the entropy at 298 K 1.2% (62), with nine in ten within about 6 and 4%, but one soft polar mode was 30% too low. Those tests had phonopy's usual interpolation, and not this one, which hasn't been tested against measurement. It's least sure for the softest sound waves, which it can make too stiff or too soft, and so for the displacements, above all in layers, chains or molecules."}, "notes": ["The force constants are from frozen waves at 8 distinct wavevectors, on a superlattice that is at least 12 Å across.", "The LO–TO splitting is from Born charges and ε∞ found by perturbation theory with r²SCAN.", "The optical frequencies at Γ are without the shift of the longitudinal modes.", "The sums over the modes are given whether or not the crystal survives to each temperature, and leave out anharmonicity and thermal expansion.", "An instability between the calculated wavevectors could be missed, as could a weak one to a uniform strain.", "The Debye temperature is that of a Debye spectrum with the same mean frequency, and can lie far from the usual one, which rests on the sound waves.", "Wavevectors q are in the reciprocal axes of the conventional cell.", "The remaining notes are on the crystal's structure and ground state.", "r²SCAN puts Cu's and Ag's filled d levels too high, so such a compound's gap is typically 0.6 to 1.1 eV too narrow, and can close."], "structure": {"cell": {"a": 6.281, "b": 6.321, "c": 6.324, "alpha": 112.42, "beta": 115.09, "gamma": 100.22}, "sites": [["Ag", "1a", 0, 0, 0], ["Ag", "1a", 0.4065, 0.3794, 0.0031], ["Ba", "1a", 0.1975, 0.6912, 0.4895], ["Si", "1a", 0.7175, 0.2086, 0.5144], ["Se", "1a", 0.3735, 0.8588, 0.1276], ["S", "1a", 0.0491, 0.1761, 0.514], ["S", "1a", 0.6756, 0.5319, 0.5027], ["S", "1a", 0.7337, 0.2253, 0.8648]], "relaxed_in": "r²SCAN", "starting_structure": "a calculated one from the Open Quantum Materials Database"}, "values": {"has_imaginary_modes": false, "highest_frequency_cm-1": 534, "optical_frequencies_at_gamma_cm-1": [40, 43, 51, 52, 58, 75, 105, 118, 125, 149, 166, 178, 189, 218, 235, 262, 280, 338, 445, 497, 510], "highest_longitudinal_frequency_at_gamma_cm-1": 534, "frequencies_at_zone_boundary_cm-1": {"q = (1/2, 1/2, 1/2)": [31, 34, 44, 51, 58, 70, 75, 80, 88, 105, 119, 132, 134, 151, 184, 194, 218, 233, 262, 278, 344, 458, 515, 522], "q = (1/2, 1/2, 0)": [32, 36, 38, 46, 50, 54, 71, 76, 92, 93, 119, 123, 134, 162, 172, 199, 227, 241, 258, 273, 341, 455, 510, 516], "q = (0, 1/2, 1/2)": [34, 38, 41, 51, 54, 61, 76, 83, 86, 97, 102, 123, 143, 158, 173, 196, 228, 241, 251, 279, 340, 450, 513, 521], "q = (1/2, 0, 1/2)": [35, 39, 42, 46, 56, 61, 66, 68, 95, 100, 110, 140, 144, 160, 175, 187, 221, 237, 263, 277, 340, 449, 507, 526], "q = (0, 1/2, 0)": [35, 39, 43, 48, 52, 60, 61, 66, 96, 101, 121, 125, 142, 163, 181, 192, 216, 234, 259, 282, 344, 458, 502, 520], "q = (0, 0, 1/2)": [35, 37, 39, 44, 52, 56, 71, 80, 90, 101, 110, 125, 140, 153, 179, 201, 226, 236, 250, 280, 344, 455, 511, 516], "q = (1/2, 0, 0)": [36, 37, 41, 49, 52, 58, 74, 81, 91, 95, 111, 125, 141, 151, 173, 202, 225, 240, 258, 274, 347, 460, 501, 522]}, "dispersion_cm-1": {"(ζ, 0, 0)": {"ζ = 0": [0, 0, 0, 40, 43, 52, 53, 59, 75, 108, 120, 138, 150, 167, 178, 189, 218, 240, 264, 281, 341, 459, 497, 520], "ζ = 1/8*": [16, 18, 31, 40, 44, 52, 57, 60, 76, 107, 119, 136, 149, 164, 174, 192, 221, 239, 264, 280, 342, 459, 498, 520], "ζ = 1/4*": [27, 31, 40, 44, 49, 60, 64, 67, 75, 104, 115, 132, 147, 156, 172, 197, 223, 239, 263, 277, 344, 460, 499, 521], "ζ = 3/8*": [34, 36, 41, 46, 53, 61, 72, 73, 85, 101, 112, 127, 143, 151, 173, 201, 224, 239, 260, 275, 346, 460, 500, 522], "ζ = 1/2": [36, 37, 41, 49, 52, 58, 74, 81, 91, 95, 111, 125, 141, 151, 173, 202, 225, 240, 258, 274, 347, 460, 501, 522]}, "(0, ζ, 0)": {"ζ = 0": [0, 0, 0, 40, 44, 52, 53, 58, 83, 118, 123, 125, 153, 166, 178, 189, 219, 240, 262, 281, 340, 456, 499, 519], "ζ = 1/8*": [14, 17, 26, 41, 44, 52, 54, 59, 82, 116, 122, 127, 152, 166, 179, 189, 218, 239, 262, 281, 341, 456, 500, 519], "ζ = 1/4*": [26, 31, 36, 44, 47, 54, 58, 67, 80, 110, 122, 128, 148, 164, 179, 191, 217, 237, 261, 281, 342, 457, 501, 519], "ζ = 3/8*": [34, 37, 41, 46, 51, 55, 61, 71, 87, 104, 121, 126, 144, 163, 180, 192, 216, 235, 259, 282, 344, 457, 502, 519], "ζ = 1/2": [35, 39, 43, 48, 52, 60, 61, 66, 96, 101, 121, 125, 142, 163, 181, 192, 216, 234, 259, 282, 344, 458, 502, 520]}, "(0, 0, ζ)": {"ζ = 0": [0, 0, 0, 40, 44, 52, 53, 59, 81, 108, 122, 133, 150, 168, 178, 189, 218, 237, 268, 280, 340, 456, 507, 512], "ζ = 1/8*": [16, 18, 32, 41, 46, 51, 56, 62, 80, 107, 122, 129, 148, 167, 176, 190, 220, 237, 267, 279, 341, 456, 508, 512], "ζ = 1/4*": [28, 31, 39, 46, 50, 53, 68, 72, 77, 104, 116, 127, 144, 159, 176, 194, 223, 236, 263, 279, 343, 456, 509, 513], "ζ = 3/8*": [35, 36, 41, 44, 51, 55, 71, 79, 85, 101, 111, 127, 141, 154, 178, 199, 225, 235, 255, 279, 344, 456, 510, 515], "ζ = 1/2": [35, 37, 39, 44, 52, 56, 71, 80, 90, 101, 110, 125, 140, 153, 179, 201, 226, 236, 250, 280, 344, 455, 511, 516]}}, "density_of_states": {"bin_width_cm-1": 40, "percent_of_modes": [9, 24, 12, 11, 10, 8, 8, 1, 4, 0, 0, 4, 6, 2]}, "mean_frequency_cm-1": 181, "mean_frequency_by_element_cm-1": {"Ag": 69, "Ba": 78, "Si": 380, "Se": 143, "S": 235}, "debye_temperature_of_the_mean_frequency_K": 346, "widest_gap_cm-1": 98, "branch_groups": [{"branches": 16, "range_cm-1": [0, 202], "kinetic_energy_percent": {"Ag": 36, "S": 26, "Ba": 19, "Se": 16}}, {"branches": 2, "range_cm-1": [216, 242], "kinetic_energy_percent": {"S": 74, "Se": 14}}, {"branches": 2, "range_cm-1": [250, 284], "kinetic_energy_percent": {"S": 84}}, {"branches": 1, "range_cm-1": [338, 347], "kinetic_energy_percent": {"S": 62, "Si": 23, "Se": 14}}, {"branches": 1, "range_cm-1": [445, 467], "kinetic_energy_percent": {"Si": 59, "S": 37}}, {"branches": 2, "range_cm-1": [497, 534], "kinetic_energy_percent": {"Si": 63, "S": 37}}], "zero_point_energy_meV_per_atom": 33.6, "vibrational_free_energy_meV_per_atom": {"50 K": 32, "100 K": 26, "200 K": 2, "298 K": -32, "600 K": -179, "1000 K": -433}, "vibrational_entropy_J_per_K_mol_atoms": {"50 K": 7.3, "100 K": 16.2, "200 K": 29.1, "298 K": 37.8, "600 K": 54.4, "1000 K": 66.9}, "isochoric_heat_capacity_J_per_K_mol_atoms": {"50 K": 9.9, "100 K": 15.8, "200 K": 20.9, "298 K": 22.8, "600 K": 24.3, "1000 K": 24.7}, "isochoric_specific_heat_at_298_K_J_per_g_K": 0.327, "mean_on_site_force_constant_N_per_m": {"Ag": 49, "Ba": 57, "Si": 281, "Se": 124, "S": 132}, "rms_displacement_along_one_axis_at_298_K_Å": {"Ag": 0.178, "Ba": 0.118, "Si": 0.098, "Se": 0.111, "S": 0.114}, "rms_displacement_along_one_axis_at_0_K_Å": {"Ag": 0.056, "Ba": 0.043, "Si": 0.049, "Se": 0.045, "S": 0.055}, "rms_displacement_by_axis_at_298_K_Å": {"Ag": {"a": 0.176, "b": 0.178, "c": 0.19}, "Ba": {"a": 0.119, "b": 0.119, "c": 0.111}, "Si": {"a": 0.097, "b": 0.098, "c": 0.098}, "Se": {"a": 0.123, "b": 0.112, "c": 0.113}, "S": {"a": 0.11, "b": 0.115, "c": 0.112}}}, "ground_state": {"method": "r²SCAN", "program": "dft", "energy_above_hull_meV_per_atom": 6, "magnetic_order": "none"}, "notes_on_the_results": {"notes": ["For the interpolation, each force constant, apart from the dipoles' part, which is summed by Ewald's method, is shared among its pair's periodic images, with weights that fall as the seventh power of their distance, and the shares are then adjusted to meet Born and Huang's conditions of rotational invariance and zero stress. That leaves the modes at the superlattice's own wavevectors as they were calculated.", "The zone's boundary is listed only where a wave doubles the cell. The softest mode there has 100% of its kinetic energy on Ag. Ag moves furthest.", "The dispersion's lines are in the reciprocal axes of the conventional cell, and run from Γ up to the wave that doubles the primitive cell. A point with * is interpolated, which is least sure for the lowest branches, and can make a real mode imaginary, or an imaginary one real. At ζ = 0 the longitudinal modes have their shift for that direction."]}, "run_times": {"this_property": ["r²SCAN single point, 51 runs (8 atoms, 192 k-points): 24 to 39 s each on 4 vCPUs (AMD EPYC), summing to 26 min.", "r²SCAN single point, 175 runs (16 atoms, 96 k-points): 11 to 27 s each on 16 vCPUs (AMD EPYC), summing to 53 min.", "r²SCAN DFPT permittivity and Born charges with their ground state (8 atoms, 96 k-points, further k-points of its own for the field's response): 39 s on 16 vCPUs (AMD EPYC).", "phonopy, phonon spectrum and thermal properties from given force constants (8 atoms): 3 s on 4 vCPUs (AMD EPYC).", "phonopy, phonon spectrum and thermal properties from given force constants (8 atoms): 22 s on 1 vCPU (Intel Xeon).", "phonopy, phonon density of states from given force constants (8 atoms): 9 s on 1 vCPU (Intel Xeon).", "phonopy, phonon dispersion from given force constants (8 atoms): 1 s on 1 vCPU (Intel Xeon).", "Together these used 16 vCPU-hours."]}}